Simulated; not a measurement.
{"formula": "HfMnAl2", "space_group": "Cmcm", "property": "Bader charges", "method": {"name": "r²SCAN, with Bader's analysis of the density", "program": "our DFT code", "known_error": "In our tests on over 100 crystals, our DFT code's and VASP's mean charges of an element differed by 0.01 e in the median, and by about 0.3 e at most, in perchlorates, where our DFT code's match a calculation with all the electrons."}, "notes": ["A Bader charge is not an oxidation state: in a salt it's usually smaller, and in an alloy it also counts how the atoms share the space.", "Our own script averages the atoms' charges, and gives any maximum of the density on a bond between two like atoms of a non-metal or metalloid to those atoms.", "Electrons between the atoms, as in an electride, count as an atom's unless the density has a maximum there.", "The values leave out spin–orbit coupling.", "The remaining notes are on the crystal's structure and ground state.", "r²SCAN can give a metal moments that are too large, or that the real one lacks, and can choose the wrong order."], "values": {"mean_charges_e": {"Hf": 1.31, "Mn": -1.71, "Al": 0.2}, "mean_basin_volumes_Å3": {"Hf": 16.0, "Mn": 21.2, "Al": 14.5}}, "structure": {"cell": {"a": 4.144, "b": 9.777, "c": 6.523}, "sites": [["Hf", "4c", 0, 0.0742, 0.25], ["Mn", "4c", 0, 0.791, 0.25], ["Al", "8f", 0, 0.3686, 0.0525]], "relaxed_in": "r²SCAN", "starting_structure": "a calculated one from the Alexandria database"}, "ground_state": {"method": "r²SCAN", "program": "our DFT code", "energy_above_hull_meV_per_atom": 89, "magnetic_order": "ferromagnetic"}, "run_times": {"this_property": ["Our DFT code, r²SCAN single point with Bader charges (8 atoms, 750 k-points, spin-polarised): 36 s on 16 vCPUs (AMD EPYC)."]}}